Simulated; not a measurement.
{"series": "Si adatoms on faces of Fe", "what_changes": "the face", "about": "These values are gathered from the members' own records, and the series may have further members that aren't given here. A pair of members is compared in the methods that have both. The methods disagree on it if two put it in opposite orders, each by more than any stated margin, and it's otherwise too close to tell if one is within that margin. Signs are counted likewise. A percentage is null where the mean size is within the margin. Agreement between methods doesn't show that they're right.", "quantities": [{"quantity": "barrier for hopping, in the easiest direction, in eV", "methods_and_checks": ["Plane-wave PAW in the DFT code. Sites and paths were searched on a learned potential that was corrected to each member's first method, and were converged in every semilocal one, while any hybrid's values are single points. A barrier for hopping is the highest saddle on the lowest route that was found from the adatom's lowest site to a copy of it, less that site's energy. On flat faces, mostly of metals, r²SCAN+rVV10's barriers have a median error of 26% against 87 measurements, which misses our mark of 20%."], "members": [{"member": "Fe(100)", "RPBE": 0.949, "r²SCAN+rVV10": 1.312}, {"member": "Fe(110)", "RPBE": 0.385, "r²SCAN+rVV10": 0.4}], "agreement": {"margin": 0.02, "r²SCAN+rVV10 against RPBE": {"on_each_member's_sign": {"agree": 2, "disagree": 0}, "on_each_pair's_order": {"agree": 1, "disagree": 0}, "mean_difference": 0.189, "mean_absolute_difference_as_percent_of_the_mean_size": 28.3, "mean_absolute_difference_in_changes_between_members_as_percent_of_their_mean_size": 61.7}}}, {"quantity": "adsorption energy, in eV", "methods_and_checks": ["Plane-wave PAW in the DFT code. Sites and paths were searched on a learned potential that was corrected to each member's first method, and were converged in every semilocal one, while any hybrid's values are single points. An adsorption energy is from the clean slab and the free atom, and is negative where the atom binds. Against 26 measured adsorption energies of metal atoms, nearly all on metals, r²SCAN+rVV10's median error is 26% (0.53 eV; always guessing the measured median gives 15%), and it binds too strongly in 21. That misses our mark of 10%."], "members": [{"member": "Fe(100)", "RPBE": -5.227, "r²SCAN+rVV10": -5.776}, {"member": "Fe(110)", "RPBE": -4.935, "r²SCAN+rVV10": -5.507}], "agreement": {"margin": 0.02, "r²SCAN+rVV10 against RPBE": {"on_each_member's_sign": {"agree": 2, "disagree": 0}, "on_each_pair's_order": {"agree": 1, "disagree": 0}, "mean_difference": -0.56, "mean_absolute_difference_as_percent_of_the_mean_size": 11.0, "mean_absolute_difference_in_changes_between_members_as_percent_of_their_mean_size": 7.9}}}]}